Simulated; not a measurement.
{"series": "The Si adatom on ZrSi (CrB type)", "what_changes": "the face", "about": "These values are gathered from the members' own records, and the series may have further members that aren't given here. A pair of members is compared in the methods that have both. The methods disagree on it if two put it in opposite orders, each by more than any stated margin, and it's otherwise too close to tell if one is within that margin. Signs are counted likewise. A percentage is null where the mean size is within the margin. Agreement between methods doesn't show that they're right.", "quantities": [{"quantity": "its migration barrier in the easiest direction, in eV", "methods_and_checks": ["Plane-wave DFT, on the structures of each member's meta-GGA, which began from a learned potential's search. PBEsol and RPBE are single points. A migration barrier is the highest saddle of the lowest route found on which the defect advances without end, over the lowest form that has the same atoms, which needn't lie on that route. The faces are bare and relaxed, and are ideal cuts unless a note says otherwise. A plane's energy here is the mean of an ideal cut's two sides, so a single face of another plane can be lower. This method missed its lab check. The main method differed from 11 measured barriers of a metal's own adatom, on faces of Al, Cu, Ir, Rh and W, by 22% on average (9 too high), and gave no value for 1 more. Our limit for passing is 20%. Vacancies, formation energies and compounds' faces are unchecked."], "members": [{"member": "(001)", "note": "Its cell has 60 sites. In r²SCAN the Si adatom on (001) forms for under 0.15 eV, so in equilibrium this face wouldn't stay as it was cut.", "r²SCAN": 1.24, "PBEsol": 1.16, "RPBE": 1.09}, {"member": "(010)", "note": "Its cell has 64 sites.", "r²SCAN": 1.0, "PBEsol": 0.94, "RPBE": 0.9}, {"member": "(111)", "note": "Its cell has 64 sites.", "r²SCAN": 0.89, "PBEsol": 0.81, "RPBE": 0.76}], "agreement": {"margin": 0.05, "all methods": {"on_each_member's_sign": {"agree": 3, "disagree": 0}, "on_each_pair's_order": {"agree": 3, "disagree": 0}}, "PBEsol against r²SCAN": {"on_each_member's_sign": {"agree": 3, "disagree": 0}, "on_each_pair's_order": {"agree": 3, "disagree": 0}, "mean_difference": -0.0733, "mean_absolute_difference_as_percent_of_the_mean_size": 7.0, "mean_absolute_difference_in_changes_between_members_as_percent_of_their_mean_size": 5.7}, "RPBE against r²SCAN": {"on_each_member's_sign": {"agree": 3, "disagree": 0}, "on_each_pair's_order": {"agree": 3, "disagree": 0}, "mean_difference": -0.127, "mean_absolute_difference_as_percent_of_the_mean_size": 12.1, "mean_absolute_difference_in_changes_between_members_as_percent_of_their_mean_size": 14.3}}}, {"quantity": "its activation energy in the easiest direction, with its effective formation from the bulk at the exact composition, in eV", "methods_and_checks": ["Plane-wave DFT, on the structures of each member's meta-GGA, which began from a learned potential's search. PBEsol and RPBE are single points. A migration barrier is the highest saddle of the lowest route found on which the defect advances without end, over the lowest form that has the same atoms, which needn't lie on that route. The faces are bare and relaxed, and are ideal cuts unless a note says otherwise. A plane's energy here is the mean of an ideal cut's two sides, so a single face of another plane can be lower. This method missed its lab check. The main method differed from 11 measured barriers of a metal's own adatom, on faces of Al, Cu, Ir, Rh and W, by 22% on average (9 too high), and gave no value for 1 more. Our limit for passing is 20%. Vacancies, formation energies and compounds' faces are unchecked."], "members": [{"member": "(010)", "note": "Its cell has 64 sites.", "r²SCAN": 1.57, "PBEsol": 1.54, "RPBE": 1.36}, {"member": "(111)", "note": "Its cell has 64 sites.", "r²SCAN": 1.34, "PBEsol": 1.18, "RPBE": 1.15}], "agreement": {"margin": 0.05, "all methods": {"on_each_member's_sign": {"agree": 2, "disagree": 0}, "on_each_pair's_order": {"agree": 1, "disagree": 0}}, "PBEsol against r²SCAN": {"on_each_member's_sign": {"agree": 2, "disagree": 0}, "on_each_pair's_order": {"agree": 1, "disagree": 0}, "mean_difference": -0.095, "mean_absolute_difference_as_percent_of_the_mean_size": 6.5, "mean_absolute_difference_in_changes_between_members_as_percent_of_their_mean_size": 56.5}, "RPBE against r²SCAN": {"on_each_member's_sign": {"agree": 2, "disagree": 0}, "on_each_pair's_order": {"agree": 1, "disagree": 0}, "mean_difference": -0.2, "mean_absolute_difference_as_percent_of_the_mean_size": 13.7, "mean_absolute_difference_in_changes_between_members_as_percent_of_their_mean_size": 8.7}}}]}